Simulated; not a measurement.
{"formula": "VWCr", "space_group": "Cmcm", "property": "Bader charges", "method": {"name": "r²SCAN, with Bader's analysis of the density", "program": "our DFT code", "known_error": "In our tests on over 100 crystals, our DFT code's and VASP's mean charges of an element differed by 0.01 e in the median, and by about 0.3 e at most, in perchlorates, where our DFT code's match a calculation with all the electrons."}, "notes": ["A Bader charge is not an oxidation state: in a salt it's usually smaller, and in an alloy it also counts how the atoms share the space.", "Our own script averages the atoms' charges, and gives any maximum of the density on a bond between two like atoms of a non-metal or metalloid to those atoms.", "Electrons between the atoms, as in an electride, count as an atom's unless the density has a maximum there.", "The values leave out spin–orbit coupling.", "The remaining notes are on the crystal's structure and ground state.", "r²SCAN puts the magnetic metals Cr, Fe and Co too low in energy beside many of their compounds, so one that has been made can seem unstable, most of all where that element is among its competing phases."], "values": {"mean_charges_e": {"V": 0.73, "W": -0.72, "Cr": -0.01}, "mean_basin_volumes_Å3": {"V": 10.5, "W": 18.1, "Cr": 11.9}}, "structure": {"cell": {"a": 4.219, "b": 9.036, "c": 4.249}, "sites": [["V", "4c", 0, 0.0881, 0.25], ["W", "4c", 0, 0.4108, 0.25], ["Cr", "4c", 0, 0.7505, 0.25]], "relaxed_in": "r²SCAN", "starting_structure": "a calculated one from the Alexandria database"}, "ground_state": {"method": "r²SCAN", "program": "our DFT code", "energy_above_hull_meV_per_atom": 74, "magnetic_order": "none"}, "run_times": {"this_property": ["Our DFT code, r²SCAN single point with Bader charges (6 atoms, 1,152 k-points): 53 s on 4 vCPUs (Intel Xeon)."]}}